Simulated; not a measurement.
{"formula": "Li2ScPuSe4", "space_group": "P2/m", "property": "refractive index and optical absorption", "method": {"name": "r²SCAN by independent particles, moved to HSE06's gap, without excitons, local fields, phonons or spin–orbit coupling", "program": "dft", "known_error": "We have no test on magnets, and in our tests on 54 other crystals with direct gaps over 1.2 eV, it missed the refractive index measured below the gap by 3% on average."}, "notes": ["Spin–orbit coupling, which is left out, splits a partly filled f shell, and may change the gap and this spectrum markedly.", "The onsets share the error of HSE06's gap. We have no test on such magnets, and in our tests on four magnetic dioxides of actinides HSE06 missed the measured gap by 0.3 eV on average.", "The remaining notes are on the crystal's structure and ground state.", "A partly filled 5f shell has several states in r²SCAN, and a calculation can end in one that is up to 0.1 eV per atom above the lowest, with another gap and another ranking of the magnetic orders.", "r²SCAN puts the filled 5f levels of plutonium too high and the empty ones too low, so the real gap may be much wider than r²SCAN's.", "With spin–orbit coupling a gap in r²SCAN is usually too narrow, so it needn't be nearer the real one than the gap without.", "r²SCAN can choose the wrong magnetic order, or give one to a crystal that really has none."], "caution": "Some of these results are doubtful; see the notes after them.", "structure": {"cell": {"a": 6.841, "b": 4.027, "c": 6.965, "beta": 109.9}, "sites": [["Li", "1a", 0, 0, 0], ["Li", "1f", 0, 0.5, 0.5], ["Sc", "1e", 0.5, 0.5, 0], ["Pu", "1g", 0.5, 0, 0.5], ["Se", "2m", 0.2564, 0, 0.766], ["Se", "2n", 0.248, 0.5, 0.2319]], "relaxed_in": "r²SCAN", "starting_structure": "a calculated one from the Alexandria database"}, "values": {"refractive_index_at_long_wavelengths": 2.65, "electronic_permittivity": 7.02, "refractive_index_at_589_nm": 2.9, "refractive_index_at_589_nm_by_polarisation": {"nearly perpendicular to the bc plane": 2.63, "at 7° from c": 2.98, "along b": 3.1}, "birefringence_at_long_wavelengths": 0.288, "birefringence_at_589_nm": 0.475, "abbe_number": null, "onset_of_direct_absorption_at_1_per_μm_eV": 1.69, "onset_above_band_gap_eV": 0.31, "onset_of_direct_absorption_at_10_per_μm_eV": 2.32, "direct_absorption_at_589_nm_per_μm": 6.6, "efficiency_of_an_ideal_solar_cell_0.5_μm_thick_by_direct_absorption_percent": 24.1}, "ground_state": {"method": "r²SCAN", "program": "dft", "energy_above_hull_meV_per_atom": 19, "magnetic_order": "ferromagnetic", "kind_of_order_is_decided_in_this_method": false}, "notes_on_the_results": {"notes": ["Every transition is moved up by 0.74 eV, which makes the least direct gap 1.41 eV, as in HSE06. The band gap in HSE06 is 1.39 eV, and without phonons nothing is absorbed between the two.", "The transition across r²SCAN's least direct gap, at Γ, is weak: its Kane energy 2|p|²/m is 0.07 eV, as a mean over polarisations. The first transition at that point whose mean Kane energy is 1 eV or more lies 0.88 eV higher.", "Some polarisation reaches 1 per μm at 1.64 eV, and at 1.75 eV all of them do, a spread of 0.11 eV. The first polarisation lies along b and the last along a, 90° apart.", "Up to 8 eV, the mean ε₂, smoothed by 0.1 eV, has peaks of 3.3 at 2.8 eV, 8.0 at 3.9 eV and 7.0 at 5.4 eV.", "Light of 589 nm lies above the direct gap, so the index there is the real part of a complex one, which we haven't tested and which can change fast with the wavelength. The mean index doesn't rise from 656 nm to 486, where it is 3.02 and 2.91, so it has no Abbe number.", "Sunlight (AM1.5G) offers 33.4 mA/cm² above the band gap of 1.39 eV, of which a film 500 nm thick on a mirror, with no reflection at its front, absorbs 24.2. With only the radiative loss of a perfect absorber with that gap, a film's efficiency would be 24.1%. That is as uncertain as the absorption near the edge.", "The shift exceeds the gap that it corrects, so the strength of the absorption near the edge is uncertain. Where that absorption is strong, the index is uncertain too, even at long wavelengths. In a magnet one shift for all transitions is crude, and those within an ion's own shell, which colour many such crystals, are missing. With Pu, spin–orbit coupling could lower the edge by anything from almost nothing to about 1.2 eV, and no value from this spectrum is corrected for that. If p, d or f levels of Pu form a band edge, spin–orbit coupling mixes them, which can brighten a weak or forbidden transition, though not one that parity forbids, and can shrink the spread between polarisations. r²SCAN misplaces the f levels of Pu, so the transitions from or to them are unreliable.", "The remaining notes are on the crystal's structure and ground state.", "The ground state's moments on plutonium are the spins alone, without the orbital moments that spin–orbit coupling brings. The real moments on plutonium, and their order, may be quite different, or they may vanish.", "The magnetic order is undecided, since the lowest states are too close to rank with confidence.", "The gap depends on the order: in r²SCAN and on the same k-points, another state, with opposed spins and no net moment, has a gap that is 0.31 eV wider."]}, "run_times": {"this_property": ["HSE06 single point with band energies, 2 runs (8 atoms, 45 k-points, bands at 9 k-points, spin-polarised): 2.8 to 3.8 min each on 16 vCPUs.", "PBEsol+U single point, 2 runs (8 atoms, 18 k-points, spin-polarised): 7 to 18 s each on 4 vCPUs (Intel Xeon).", "PBEsol+U search for the lowest filling of the orbitals (8 atoms, 18 k-points, spin-polarised, light settings): 38 s on 4 vCPUs (Intel Xeon).", "r²SCAN single point with independent-particle optics, 2 runs (8 atoms, 240 k-points, spin-polarised): 54 s (1 k-point for the optics, 30 empty bands) and 3.8 min (52 empty bands, k·p interpolation between the k-points) on 16 vCPUs (Intel Xeon).", "Together these used 3.1 vCPU-hours."]}}